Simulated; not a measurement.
{"formula": "TiNiRhGe", "space_group": "I-4m2", "property": "relaxed structure and formation energy", "method": {"name": "r²SCAN", "program": "dft", "known_error": "On magnetic metals in our tests, it missed measured formation enthalpies by 0.08 eV per atom and volumes by 2% on average. Its competing phases and elements may have used any of our builds. Put on one zero, their energies agreed within 0.13 meV per atom in nine of ten, but about one magnetic run in fifty ended in another state."}, "notes": ["A learned potential took the relaxation's first steps, and DFT finished it. No distortion of lower symmetry was looked for, except any that an order of spins or orbitals brings, so the crystal may be unstable against one.", "The hull is built from a list of measured and predicted phases of these elements, in the same method. Most of those were relaxed by a learned potential and then loosely by DFT, which in a few left the potential's cell as it was.", "In our tests the cohesive energies of 22 transition metals missed by 0.4 eV per atom on average, and a compound carries its elements' errors in proportion.", "The states at the Fermi level are averaged over about 0.1 eV.", "Our list of phases has no other structure of this formula, so none was compared.", "r²SCAN can give a metal moments that are too large, or that the real one lacks, and can choose the wrong order."], "structure": {"cell": {"a": 3.907, "c": 7.022}, "sites": [["Ti", "2a", 0, 0, 0], ["Ni", "2c", 0, 0.5, 0.25], ["Rh", "2d", 0, 0.5, 0.75], ["Ge", "2b", 0, 0, 0.5]], "relaxed_in": "r²SCAN", "before_relaxation": {"source": "a calculated one from the Alexandria database", "space_group": "I-4m2", "cell": {"a": 3.861, "c": 7.356}, "sites": [["Ti", "2a", 0, 0, 0], ["Ni", "2c", 0, 0.5, 0.25], ["Rh", "2d", 0, 0.5, 0.75], ["Ge", "2b", 0, 0, 0.5]]}}, "values": {"formation_energy_eV_per_atom": -0.635, "energy_above_hull_meV_per_atom": 82, "cohesive_energy_eV_per_atom": 5.3, "band_gap_eV": 0.0, "states_at_fermi_level_per_eV_per_atom": 0.15, "unenhanced_sommerfeld_coefficient_mJ_per_K2_per_mol_of_atoms": 0.35, "density_g_per_cm3": 8.74, "volume_Å3_per_atom": 13.4, "magnetic_order": "ferromagnetic", "kind_of_order_is_decided_in_this_method": true, "net_moment_μB_per_formula_unit": 1.0, "dimensions_of_bonding": 3, "is_polar": false, "nearest_neighbours_Å": {"Ni–Ge": 2.63, "Ti–Ni": 2.63, "Ti–Rh": 2.63}, "neighbours": {"Ti": "4 Ni at 2.63 Å, 4 Rh at 2.63 Å and 4 Ge at 2.76 Å [cuboctahedron]", "Ni": "4 Ti at 2.63 Å, 4 Ge at 2.63 Å and 4 Rh at 2.76 Å [cuboctahedron]", "Rh": "4 Ti at 2.63 Å, 4 Ge at 2.63 Å and 4 Ni at 2.76 Å [cuboctahedron]", "Ge": "4 Ni at 2.63 Å, 4 Rh at 2.63 Å and 4 Ti at 2.76 Å [cuboctahedron]"}, "shortest_distances_of_other_pairs_Å": {"Ti–Ti": 3.91, "Ni–Ni": 3.91, "Rh–Rh": 3.91, "Ge–Ge": 3.91}, "lowest_mixture_of_other_formulas": [{"formula": "TiNiGe", "space_group": "F-43m", "share_of_atoms": 0.474, "formation_energy_eV_per_atom": -0.749, "structure_is_by_analogy": true}, {"formula": "Ti2Rh5Ge", "space_group": "Pbam", "share_of_atoms": 0.368, "formation_energy_eV_per_atom": -0.847, "structure_is_from": "Alexandria"}, {"formula": "Ni3Ge", "space_group": "Pm-3m", "share_of_atoms": 0.079, "formation_energy_eV_per_atom": -0.244, "structure_is_from": "the Materials Project"}, {"formula": "Ni5Rh3Ge4", "space_group": "Pm", "share_of_atoms": 0.079, "formation_energy_eV_per_atom": -0.388, "structure_is_from": "our own calculations"}], "energy_above_that_mixture_meV_per_atom": 82}, "notes_on_the_results": {"notes": ["The formation energy is relative to ω-Ti (lower in r²SCAN than its usual form), ferromagnetic fcc Ni, fcc Rh and diamond Ge.", "It has no gap, as the valence and conduction bands overlap, by at least 0.48 eV."]}, "run_times": {"relaxation_and_ground_state": ["The learned potential PET-OMat, first guess at the structure, which DFT may not use (4 atoms): 13 s on 4 vCPUs (AMD EPYC).", "r²SCAN single point, 11 runs: from 6 s (4 atoms, 200 k-points, spin-polarised) to 38 s (8 atoms, 300 k-points, spin-polarised, light settings) on 4 vCPUs, summing to 2.9 min.", "r²SCAN single point, 4 runs (spin-polarised): from 14 s (16 atoms, 150 k-points, light settings) to 30 s (8 atoms, 1,944 k-points) on 16 vCPUs, summing to 85 s.", "r²SCAN relaxation (4 atoms, 800 k-points, spin-polarised, 6 steps): 25 s on 4 vCPUs (Intel Xeon).", "r²SCAN relaxation, 2 runs (spin-polarised, 4 steps): 25 s (4 atoms, 3,888 k-points) and 51 s (8 atoms, 1,944 k-points) on 16 vCPUs.", "r²SCAN single point with band energies, 2 runs (4 atoms, 3,888 k-points, spin-polarised): 20 s (bands at 336 k-points) and 29 s (bands at 1,223 k-points) on 16 vCPUs.", "r²SCAN single point with band energies, 2 runs (4 atoms, 3,888 k-points, spin-polarised): 31 s (bands at 11 k-points) and 51 s (bands at 44 k-points) on 4 vCPUs.", "Together these used 75 vCPU-minutes."]}}